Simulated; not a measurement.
{"formula": "MoMn2B4", "space_group": "Immm", "property": "Bader charges", "method": {"name": "r²SCAN, with Bader's analysis of the density", "program": "our DFT code", "known_error": "In our tests on over 100 crystals, our DFT code's and VASP's mean charges of an element differed by 0.01 e in the median, and by about 0.3 e at most, in perchlorates, where our DFT code's match a calculation with all the electrons."}, "notes": ["Sites are numbered by element in the order of the structure's list, and are given only where an element's atoms differ by 0.05 e or more.", "A Bader charge is not an oxidation state: in a salt it's usually smaller, and in an alloy it also counts how the atoms share the space.", "Our own script averages the atoms' charges, and gives any maximum of the density on a bond between two like atoms of a non-metal or metalloid to those atoms.", "Electrons between the atoms, as in an electride, count as an atom's unless the density has a maximum there.", "The remaining notes are on the crystal's structure and ground state.", "r²SCAN can give a metal moments that are too large, or that the real one lacks, and can choose the wrong order."], "values": {"mean_charges_e": {"Mo": 1.06, "Mn": 0.72, "B": -0.63}, "charges_of_unlike_sites_e": {"B1": -0.67, "B2": -0.58}, "mean_basin_volumes_Å3": {"Mo": 11.1, "Mn": 9.1, "B": 7.6}}, "structure": {"cell": {"a": 3.006, "b": 3.084, "c": 12.892}, "sites": [["Mo", "2a", 0, 0, 0], ["Mn", "4j", 0.5, 0, 0.1867], ["B", "4i", 0, 0, 0.4288], ["B", "4j", 0.5, 0, 0.3542]], "relaxed_in": "r²SCAN", "starting_structure": "a calculated one from the Materials Project"}, "ground_state": {"method": "r²SCAN", "program": "our DFT code", "energy_above_hull_meV_per_atom": 12, "magnetic_order": "ferromagnetic"}, "run_times": {"this_property": ["Our DFT code, r²SCAN single point with Bader charges (7 atoms, 1,536 k-points, spin-polarised): 32 s on 16 vCPUs (Intel Xeon)."]}}